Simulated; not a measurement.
{"material": "amorphous Nb₀.₈Zr₀.₂O₂.₄ on monolayer WSe₂", "family": "amorphous insulators on monolayer channels", "design": {"channel": "WSe2", "host": "Nb", "guest": "Zr", "share": 0.2, "nitrogen": 0}, "what": "one periodic stack of amorphous Nb₀.₈Zr₀.₂O₂.₄ and monolayer WSe₂, with two interfaces", "formula": "Nb28W12Zr7H8O88Se24", "method": "A stack is periodic, with one perfect trigonal prismatic sheet of 12 formula units between the two faces of a film of the insulator. The film was melted and quenched alone by the learned potential PET-MAD, with every mass set to 25 u, and four hydrogens on each face, which extra anions balance (two H₂O in an oxide). Restraints kept it within 21 Å, the anions apart, and each hydrogen on an anion near its face. That potential, with D3's dispersion, laid the sheet on the film and set the stack's height. Then r²SCAN+rVV10 relaxed its atoms for up to about eight steps at Γ, and r²SCAN at one other k-point lined up the sheet and the film's middle by the potentials at their atoms. The insulator's edges are medians over 6 cells of the glass alone, which PET-MAD quenched and r²SCAN relaxed. They are from PBE0 with 1/ε∞ of exact exchange, in one snapshot of PET-MAD's zero-point and 300 K vibrations. The sheet is cut from the 2H crystal, as r²SCAN+rVV10 relaxes that. Its edges are the free sheet's in HSE06, each moved as spin–orbit coupling moves r²SCAN's. The code is our DFT code, but for the crystal, the spin–orbit shifts and the glass's ε∞, which are VASP's.", "check_against_measurements": {"summary": "This method failed its check, against 20 barriers for holes by photoemission on MoS₂ and WS₂ of one or more layers. A change of insulator was 1.31 eV off (root mean square), where 0.5 was allowed and predicting no change gives 1.28. The values were 1.0 eV off, and the worst, one each of TiO₂ and ZnO, 2.5 eV. Three changes of channel on silica were 0.95 eV off, against 0.57. Six conduction edges by internal photoemission were from 0.4 eV too low to 1.4 eV too high. These figures are from before hydrogen was tethered to the anions in the melt. The channel's gap, which the barrier for electrons subtracts, is unchecked, as are the density, the permittivity and the bonds.", "properties": {}}, "caveats": ["The barriers rest on the dipoles of the film's faces, which the potential and the assumed amount of hydrogen set, and the standard errors leave that out. The potential feels no long-range field, and nothing keeps a film unpolarised. So a stack's barriers are for the film's middle, between faces whose own can differ by 2 eV. An insulator that is grown on a sheet may meet it quite differently, and its screening of the sheet's gap isn't included.", "A stack has a gap if r²SCAN gives it over 0.3 eV at its one k-point. The others are averaged in, and the mean is unsound if they are the majority.", "By our own rule, a cell is partly crystallised if its cations' strongest Bragg peak is over half a perfect crystal's. Glassy ones have 0.15 to 0.4 of it, and some lie between.", "The hybrid's gaps of these glasses can miss those of real films by about 2 eV either way. Silica's is 9.9 eV against a measured 8.9 (Afanas'ev and Stesmans, 2000).", "The quick quench leaves defects in some films, such as molecules of water, or silicon with under four anions."], "this_stack": {"electron_barrier_ev": 0.312, "hole_barrier_ev": 3.046, "r2scan_gap_at_one_k_point_ev": 1.722}, "mean_of_all_stacks": {"electron_barrier_ev": -0.336, "hole_barrier_ev": 3.692, "percent_with_a_gap": 93.75}, "partly_crystallised": false, "strongest_bragg_peak_of_the_cations": 0.24, "closest_pair_across_without_hydrogen": {"atoms": "Se–O", "angstrom": 2.99}, "hydrogens_on_no_anion": 0, "oxygens_with_two_or_more_hydrogens": 1, "quench_ps": 14.1, "structure_from_learned_potential": {"lattice_angstrom": [[11.424, 0.0, 0.0], [-5.712, 9.894, 0.0], [0.0, 0.0, 26.38]], "sites_fractional": [["W", 0.1907, 0.6739, 0.073], ["Se", 0.8577, 0.34, 0.0099], ["Se", 0.8571, 0.3398, 0.1359], ["W", 0.3572, 0.0059, 0.0731], ["Se", 0.0239, 0.6728, 0.0098], ["Se", 0.0238, 0.6732, 0.136], ["W", 0.1905, 0.1728, 0.0736], ["Se", 0.8571, 0.8393, 0.0096], ["Se", 0.8565, 0.839, 0.1354], ["W", 0.3577, 0.5063, 0.0733], ["Se", 0.0252, 0.1737, 0.0101], ["Se", 0.0233, 0.1727, 0.1361], ["W", 0.5238, 0.8399, 0.0728], ["Se", 0.1911, 0.5068, 0.0105], ["Se", 0.1907, 0.5069, 0.1361], ["W", 0.525, 0.3393, 0.0738], ["Se", 0.1906, 0.0065, 0.0103], ["Se", 0.1899, 0.0055, 0.1362], ["W", 0.6906, 0.672, 0.0727], ["Se", 0.3592, 0.3395, 0.0115], ["Se", 0.3573, 0.3397, 0.1367], ["W", 0.8577, 0.0066, 0.0726], ["Se", 0.5239, 0.6724, 0.01], ["Se", 0.5246, 0.6733, 0.1356], ["W", 0.6904, 0.1734, 0.0727], ["Se", 0.3573, 0.8398, 0.0098], ["Se", 0.3578, 0.8396, 0.1359], ["W", 0.8571, 0.5066, 0.073], ["Se", 0.5236, 0.1731, 0.0101], ["Se", 0.524, 0.1718, 0.1364], ["W", 0.0236, 0.8391, 0.0728], ["Se", 0.6904, 0.505, 0.0098], ["Se", 0.6914, 0.5071, 0.1363], ["W", 0.0241, 0.3396, 0.0731], ["Se", 0.6906, 0.0065, 0.0096], ["Se", 0.6911, 0.0071, 0.1351], ["O", 0.6293, 0.3674, 0.5208], ["O", 0.1316, 0.206, 0.5083], ["O", 0.5681, 0.5195, 0.6394], ["O", 0.6702, 0.4024, 0.4199], ["O", 0.5994, 0.9516, 0.4084], ["O", 0.6108, 0.1883, 0.3609], ["O", 0.4165, 0.3711, 0.4679], ["Zr", 0.6778, 0.8493, 0.2759], ["O", 0.1184, 0.6768, 0.2943], ["Nb", 0.1161, 0.3159, 0.5554], ["Nb", 0.015, 0.9815, 0.296], ["O", 0.5934, 0.9702, 0.6245], ["O", 0.8393, 0.682, 0.614], ["Nb", 0.3708, 0.4271, 0.6557], ["Nb", 0.5345, 0.8413, 0.5596], ["O", 0.5926, 0.8124, 0.7004], ["O", 0.7832, 0.5872, 0.8214], ["O", 0.3141, 0.483, 0.8342], ["Nb", 0.6353, 0.0099, 0.69], ["O", 0.0894, 0.6336, 0.6399], ["O", 0.7576, 0.4436, 0.6509], ["O", 0.1897, 0.9679, 0.2967], ["Nb", 0.2317, 0.8492, 0.3247], ["Nb", 0.9926, 0.8868, 0.599], ["O", 0.2246, 0.3428, 0.9162], ["O", 0.3914, 0.688, 0.8996], ["Nb", 0.7019, 0.4811, 0.5795], ["O", 0.3323, 0.4203, 0.2793], ["O", 0.9261, 0.4431, 0.4468], ["Zr", 0.6999, 0.7282, 0.6616], ["O", 0.1546, 0.1707, 0.2973], ["Zr", 0.9185, 0.623, 0.6807], ["Zr", 0.7383, 0.7961, 0.4973], ["O", 0.5419, 0.7607, 0.5001], ["O", 0.7954, 0.6765, 0.712], ["Nb", 0.2821, 0.2846, 0.3506], ["O", 0.0267, 0.3267, 0.7832], ["O", 0.8765, 0.9595, 0.2516], ["Nb", 0.6652, 0.4025, 0.8171], ["O", 0.5569, 0.9963, 0.7608], ["O", 0.8687, 0.912, 0.6497], ["O", 0.3411, 0.9196, 0.3853], ["O", 0.6868, 0.2132, 0.575], ["O", 0.6177, 0.7613, 0.5942], ["O", 0.6714, 0.9987, 0.3159], ["O", 0.945, 0.999, 0.3553], ["O", 0.5198, 0.0047, 0.5289], ["Nb", 0.4736, 0.1269, 0.5623], ["O", 0.4545, 0.4559, 0.3613], ["O", 0.5281, 0.4129, 0.8575], ["O", 0.1546, 0.4949, 0.536], ["O", 0.1797, 0.3098, 0.6893], ["O", 0.7051, 0.2004, 0.4622], ["O", 0.3045, 0.0208, 0.761], ["Nb", 0.2352, 0.7975, 0.6235], ["O", 0.4045, 0.506, 0.7288], ["O", 0.5444, 0.8442, 0.2284], ["Nb", 0.5761, 0.3114, 0.6792], ["O", 0.8798, 0.4472, 0.3479], ["O", 0.1207, 0.583, 0.8436], ["O", 0.1057, 0.0656, 0.6193], ["Nb", 0.3906, 0.6855, 0.7149], ["O", 0.3402, 0.8082, 0.6888], ["O", 0.8772, 0.7315, 0.4602], ["O", 0.9424, 0.7837, 0.2928], ["Nb", 0.6218, 0.6174, 0.356], ["O", 0.5839, 0.6443, 0.286], ["O", 0.8232, 0.9524, 0.4468], ["O", 0.7603, 0.5875, 0.3453], ["O", 0.4606, 0.7333, 0.7865], ["O", 0.6933, 0.8119, 0.3548], ["Nb", 0.1137, 0.9355, 0.7427], ["O", 0.0615, 0.747, 0.3763], ["O", 0.3129, 0.1738, 0.8993], ["O", 0.8772, 0.507, 0.5549], ["Nb", 0.3208, 0.6678, 0.8325], ["O", 0.6331, 0.6372, 0.4336], ["O", 0.629, 0.3867, 0.7494], ["O", 0.8174, 0.1032, 0.6943], ["O", 0.0506, 0.0547, 0.7339], ["O", 0.9996, 0.2331, 0.6083], ["O", 0.9116, 0.8886, 0.5406], ["O", 0.5436, 0.191, 0.8284], ["O", 0.3652, 0.595, 0.6515], ["O", 0.3669, 0.0125, 0.6115], ["O", 0.6737, 0.597, 0.5308], ["O", 0.2255, 0.5743, 0.7576], ["Nb", 0.7864, 0.004, 0.3868], ["O", 0.2569, 0.2459, 0.8028], ["Nb", 0.5245, 0.0037, 0.3573], ["Nb", 0.7802, 0.3188, 0.401], ["O", 0.0185, 0.816, 0.7888], ["O", 0.9321, 0.2908, 0.5212], ["Zr", 0.253, 0.1758, 0.4602], ["O", 0.7345, 0.9807, 0.5357], ["O", 0.9555, 0.5317, 0.7405], ["O", 0.33, 0.1767, 0.3844], ["O", 0.0797, 0.8355, 0.6805], ["O", 0.1222, 0.8367, 0.5799], ["O", 0.8484, 0.1904, 0.3863], ["O", 0.8184, 0.374, 0.8296], ["O", 0.4019, 0.2846, 0.6868], ["O", 0.1813, 0.2786, 0.4034], ["Zr", 0.0014, 0.1193, 0.6681], ["Nb", 0.9285, 0.6128, 0.3108], ["Nb", 0.0489, 0.7875, 0.4452], ["O", 0.4046, 0.9055, 0.2962], ["O", 0.3528, 0.859, 0.8382], ["Zr", 0.2219, 0.3792, 0.7621], ["Nb", 0.4405, 0.0204, 0.8004], ["O", 0.3433, 0.7647, 0.58], ["O", 0.8526, 0.5225, 0.2487], ["Nb", 0.5977, 0.4678, 0.4681], ["Nb", 0.9905, 0.4627, 0.7973], ["Nb", 0.3364, 0.3284, 0.8627], ["O", 0.5842, 0.1585, 0.6884], ["O", 0.1386, 0.971, 0.4524], ["O", 0.1008, 0.6859, 0.4879], ["O", 0.5385, 0.3018, 0.6047], ["Nb", 0.745, 0.1492, 0.5237], ["O", 0.3591, 0.1366, 0.515], ["Nb", 0.0012, 0.5012, 0.5106], ["O", 0.2834, 0.3705, 0.5923], ["H", 0.4814, 0.8691, 0.2429], ["H", 0.8119, 0.4257, 0.247], ["H", 0.2945, 0.3814, 0.2466], ["H", 0.4209, 0.5026, 0.2751], ["H", 0.8601, 0.6748, 0.8105], ["H", 0.1935, 0.4054, 0.9091], ["H", 0.4204, 0.6296, 0.9142], ["H", 0.2552, 0.1192, 0.9266]]}, "structure_after_r2scan": {"lattice_angstrom": [[11.424, 0.0, 0.0], [-5.712, 9.894, 0.0], [0.0, 0.0, 26.38]], "sites_fractional": [["W", 0.2107, 0.6715, 0.077], ["Se", 0.8782, 0.3376, 0.0139], ["Se", 0.8776, 0.3376, 0.1404], ["W", 0.3781, 0.0046, 0.0769], ["Se", 0.0443, 0.6705, 0.0134], ["Se", 0.0444, 0.6711, 0.1406], ["W", 0.2109, 0.1712, 0.0773], ["Se", 0.878, 0.8376, 0.0133], ["Se", 0.8771, 0.8362, 0.1398], ["W", 0.3777, 0.5039, 0.077], ["Se", 0.0449, 0.1713, 0.0137], ["Se", 0.044, 0.1703, 0.1407], ["W", 0.5441, 0.8377, 0.0767], ["Se", 0.2107, 0.5045, 0.0142], ["Se", 0.2114, 0.5048, 0.1405], ["W", 0.5455, 0.3373, 0.0775], ["Se", 0.2109, 0.0045, 0.014], ["Se", 0.2105, 0.0035, 0.1403], ["W", 0.7111, 0.6702, 0.0763], ["Se", 0.3796, 0.3373, 0.0147], ["Se", 0.3781, 0.3377, 0.1407], ["W", 0.8783, 0.0043, 0.0769], ["Se", 0.5437, 0.6702, 0.0135], ["Se", 0.5454, 0.6712, 0.1396], ["W", 0.7112, 0.1707, 0.077], ["Se", 0.3774, 0.838, 0.0134], ["Se", 0.3775, 0.8379, 0.1399], ["W", 0.8781, 0.5047, 0.0771], ["Se", 0.5449, 0.1712, 0.0137], ["Se", 0.5447, 0.1701, 0.1407], ["W", 0.044, 0.8366, 0.0767], ["Se", 0.7111, 0.5029, 0.0134], ["Se", 0.7115, 0.5052, 0.1402], ["W", 0.0446, 0.3372, 0.0773], ["Se", 0.7115, 0.0045, 0.0135], ["Se", 0.7114, 0.0038, 0.1399], ["O", 0.6135, 0.3612, 0.5205], ["O", 0.121, 0.2053, 0.5063], ["O", 0.5669, 0.5212, 0.6335], ["O", 0.6608, 0.4016, 0.4196], ["O", 0.5884, 0.9551, 0.4088], ["O", 0.6036, 0.1911, 0.3592], ["O", 0.4046, 0.3684, 0.4676], ["Zr", 0.6682, 0.8437, 0.2765], ["O", 0.1089, 0.6793, 0.2932], ["Nb", 0.1089, 0.3176, 0.553], ["Nb", 0.0052, 0.9861, 0.294], ["O", 0.5869, 0.965, 0.6224], ["O", 0.8358, 0.6845, 0.6115], ["Nb", 0.3666, 0.4323, 0.6524], ["Nb", 0.5231, 0.8436, 0.556], ["O", 0.5922, 0.8152, 0.6988], ["O", 0.7745, 0.588, 0.818], ["O", 0.3103, 0.4802, 0.832], ["Nb", 0.6309, 0.01, 0.6876], ["O", 0.0796, 0.6318, 0.637], ["O", 0.7506, 0.4427, 0.6497], ["O", 0.1774, 0.9691, 0.2983], ["Nb", 0.223, 0.8508, 0.3241], ["Nb", 0.9885, 0.8882, 0.5968], ["O", 0.2506, 0.3577, 0.9191], ["O", 0.3913, 0.6814, 0.9003], ["Nb", 0.6911, 0.4765, 0.5783], ["O", 0.3281, 0.4209, 0.2801], ["O", 0.9176, 0.4436, 0.4464], ["Zr", 0.6917, 0.731, 0.6556], ["O", 0.1423, 0.1731, 0.2974], ["Zr", 0.9082, 0.6245, 0.6794], ["Zr", 0.7249, 0.7924, 0.5001], ["O", 0.5264, 0.7621, 0.4972], ["O", 0.7815, 0.6751, 0.708], ["Nb", 0.2755, 0.2854, 0.35], ["O", 0.025, 0.331, 0.7795], ["O", 0.866, 0.9613, 0.2505], ["Nb", 0.667, 0.4012, 0.8165], ["O", 0.5482, 0.9884, 0.7576], ["O", 0.8663, 0.9137, 0.6482], ["O", 0.3328, 0.918, 0.3845], ["O", 0.6749, 0.2119, 0.5748], ["O", 0.6297, 0.7709, 0.5845], ["O", 0.662, 0.9973, 0.3163], ["O", 0.9278, 0.9917, 0.3534], ["O", 0.5096, 0.0031, 0.5285], ["Nb", 0.4629, 0.1263, 0.5622], ["O", 0.4513, 0.451, 0.3623], ["O", 0.5282, 0.4089, 0.8567], ["O", 0.1489, 0.4963, 0.5332], ["O", 0.1796, 0.3175, 0.6855], ["O", 0.6942, 0.2031, 0.4622], ["O", 0.3017, 0.0167, 0.7602], ["Nb", 0.2265, 0.7949, 0.6227], ["O", 0.3994, 0.5099, 0.7267], ["O", 0.5247, 0.8283, 0.2335], ["Nb", 0.5716, 0.3108, 0.6792], ["O", 0.8702, 0.4471, 0.3478], ["O", 0.1265, 0.5888, 0.843], ["O", 0.1024, 0.0685, 0.617], ["Nb", 0.3907, 0.6857, 0.7157], ["O", 0.3315, 0.7999, 0.6873], ["O", 0.8654, 0.7278, 0.4614], ["O", 0.932, 0.7838, 0.2886], ["Nb", 0.6157, 0.6163, 0.3575], ["O", 0.5854, 0.6394, 0.2867], ["O", 0.8077, 0.943, 0.4458], ["O", 0.7651, 0.6013, 0.3505], ["O", 0.4609, 0.7314, 0.7859], ["O", 0.6702, 0.8065, 0.356], ["Nb", 0.1134, 0.9406, 0.7399], ["O", 0.0501, 0.7482, 0.3749], ["O", 0.302, 0.1642, 0.8936], ["O", 0.8659, 0.5038, 0.5534], ["Nb", 0.3232, 0.6659, 0.8341], ["O", 0.6211, 0.6353, 0.4354], ["O", 0.6332, 0.3841, 0.7482], ["O", 0.813, 0.1039, 0.6915], ["O", 0.0569, 0.0656, 0.7309], ["O", 0.9965, 0.2384, 0.6072], ["O", 0.9074, 0.8929, 0.5391], ["O", 0.5493, 0.1908, 0.8264], ["O", 0.3841, 0.6079, 0.6482], ["O", 0.3579, 0.0111, 0.6116], ["O", 0.6643, 0.5923, 0.5299], ["O", 0.2232, 0.5766, 0.7569], ["Nb", 0.7728, 0.0016, 0.3873], ["O", 0.2567, 0.2482, 0.8005], ["Nb", 0.5163, 0.0059, 0.3558], ["Nb", 0.7723, 0.3209, 0.3984], ["O", 0.0127, 0.8233, 0.7853], ["O", 0.925, 0.293, 0.5209], ["Zr", 0.2432, 0.1729, 0.4588], ["O", 0.725, 0.984, 0.5316], ["O", 0.9576, 0.5435, 0.7393], ["O", 0.3189, 0.1731, 0.3837], ["O", 0.0735, 0.8363, 0.6784], ["O", 0.1166, 0.8373, 0.5779], ["O", 0.8382, 0.1897, 0.3875], ["O", 0.8276, 0.3858, 0.8279], ["O", 0.4035, 0.296, 0.6879], ["O", 0.1758, 0.2818, 0.4026], ["Zr", 0.998, 0.1213, 0.6656], ["Nb", 0.9202, 0.6196, 0.3092], ["Nb", 0.0363, 0.7853, 0.4443], ["O", 0.396, 0.9114, 0.2951], ["O", 0.3577, 0.8593, 0.8373], ["Zr", 0.2186, 0.377, 0.7605], ["Nb", 0.4399, 0.0191, 0.7994], ["O", 0.3341, 0.7625, 0.5788], ["O", 0.8381, 0.5164, 0.2505], ["Nb", 0.5859, 0.4649, 0.4675], ["Nb", 0.998, 0.4728, 0.7947], ["Nb", 0.3381, 0.3274, 0.8615], ["O", 0.5753, 0.1545, 0.6865], ["O", 0.1259, 0.9689, 0.4514], ["O", 0.0933, 0.6884, 0.4871], ["O", 0.5267, 0.2981, 0.605], ["Nb", 0.7376, 0.1536, 0.5223], ["O", 0.3489, 0.1349, 0.5145], ["Nb", 0.9943, 0.5038, 0.5092], ["O", 0.2785, 0.3753, 0.5894], ["H", 0.4632, 0.8579, 0.246], ["H", 0.8077, 0.4217, 0.2462], ["H", 0.285, 0.3865, 0.2478], ["H", 0.4184, 0.5015, 0.2753], ["H", 0.8495, 0.6754, 0.8068], ["H", 0.2197, 0.4216, 0.9139], ["H", 0.4447, 0.6515, 0.9186], ["H", 0.2496, 0.1088, 0.9217]]}, "definitions": "The barrier for holes is the channel's valence edge less the insulator's, and that for electrons is the insulator's conduction edge less the channel's. By our own rule, the glass's valence edge passes over one filled level for every 20 anions, which in oxides usually puts it 0.2 to 0.7 eV under the highest, and with nitrogen can put it further. Its conduction edge passes over up to as many empty levels that are spread over fewer than ten atoms.", "run_times": ["r²SCAN and HSE06 on the channel in our DFT code, 2 runs (3 to 12 atoms): 24 to 45 s each on 16 vCPUs (AMD EPYC, Intel Xeon).", "melt, quench and vibrations of the glass with PET-MAD, 6 runs (102 atoms): 2,192 to 2,818 s each on 4 vCPUs (AMD EPYC).", "r²SCAN relaxation of the glass in our DFT code, 6 runs (102 atoms): 332 to 921 s each on 16 vCPUs (AMD EPYC, Intel Xeon).", "levels of the glass in our DFT code, once with HSE06 and twice with dielectric-dependent PBE0, 6 runs (102 atoms): 300 to 539 s each on 16 vCPUs (AMD EPYC).", "melt and quench of the film with PET-MAD, 16 runs (131 atoms): 1,866 to 2,802 s each on 4 vCPUs (AMD EPYC).", "relaxation of the sheet on the film with PET-MAD and D3, 16 runs (167 atoms): 266 to 1,051 s each on 4 vCPUs (AMD EPYC).", "r²SCAN+rVV10 relaxation of the stack in our DFT code, 16 runs (167 atoms): 84 to 233 s each on 16 vCPUs (AMD EPYC, Intel Xeon)."]}